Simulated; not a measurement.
{"material": "amorphous Sn₃₈Zn₃₆Ga₂₆ oxide", "nominal_atomic_percent": {"Ga": 10.36, "O": 60.16, "Sn": 15.14, "Zn": 14.34}, "how_its_cells_were_made": "The learned potential PET-MAD-S 1.6 cooled 6 melts of about 98 atoms (starting temperature 3200 to 3600 K) at 71 to 79 K/ps, with its pressure corrected to DFT's, to 45% of their starting temperature, and then to 300 K in a few ps. VASP, in r²SCAN+rVV10 without spin, then relaxed each glass's atoms and volume at 0 K. Springs kept the hot anions from pairing. So fast a quench leaves more disorder than a real glass has, and the composition may really crystallise or unmix.", "cell": "Number 2 of 6. One cell's values scatter about the glass's.", "atoms_in_the_cell": {"Ga": 10, "O": 59, "Sn": 15, "Zn": 14}, "structure": {"method": "A learned potential's quench, last relaxed in r²SCAN+rVV10 by our DFT code.", "cubic_cell_side_angstrom": 10.739, "positions_angstrom": {"Ga": [[3.66, 6.63, 0.36], [3.16, 3.24, 9.03], [6.26, 1.36, 8.95], [7.45, 1.9, 0.81], [3.22, 5.53, 3.34], [6.46, 10.35, 3.2], [10.42, 1.99, 9.79], [5.82, 4.59, 1.91], [4.64, 0.19, 0.82], [8.82, 10.41, 8.11]], "O": [[6.64, 3.96, 5.01], [7.11, 3.29, 2.01], [2.54, 3.7, 10.73], [8.05, 8.12, 0.14], [10.53, 8.9, 4.99], [6.51, 6.68, 5.23], [7.6, 5.77, 9.84], [8.81, 6.61, 7.16], [1.01, 6.36, 4.62], [9.75, 8.84, 8.38], [9.01, 6.16, 4.39], [3.21, 4.22, 7.38], [0.81, 6.37, 7.33], [5.18, 10.49, 4.68], [6.66, 8.17, 8.2], [1.15, 3.33, 5.73], [3.68, 5.41, 5.1], [9.9, 1.15, 8.27], [5.27, 0.11, 7.83], [4.86, 9.82, 2.29], [2.38, 1.78, 8.2], [10.1, 5.08, 1.23], [1.68, 4.56, 2.81], [5.06, 5.12, 0.19], [4.12, 8.1, 7.41], [4.95, 7.75, 10.43], [4.6, 2.25, 5.89], [7.56, 3.14, 10.0], [1.13, 1.03, 10.48], [7.96, 10.22, 6.46], [2.41, 1.85, 4.03], [10.01, 0.52, 3.2], [0.04, 7.27, 2.41], [0.77, 2.24, 2.08], [7.11, 2.01, 7.36], [3.57, 1.2, 1.9], [10.08, 1.18, 5.61], [2.6, 0.09, 5.74], [1.83, 9.24, 8.2], [5.76, 1.4, 0.03], [1.66, 9.98, 2.58], [2.93, 8.64, 4.5], [4.24, 4.05, 2.67], [9.13, 4.08, 6.74], [9.33, 1.55, 0.5], [10.55, 3.84, 9.51], [7.4, 1.06, 4.4], [9.66, 3.58, 3.8], [6.12, 5.17, 7.44], [10.16, 6.68, 9.78], [7.77, 9.13, 3.72], [2.08, 6.56, 10.13], [4.99, 2.95, 8.84], [3.26, 6.86, 2.12], [6.61, 6.2, 2.25], [3.82, 10.2, 10.08], [7.35, 0.27, 1.74], [10.23, 9.53, 0.54], [7.52, 10.66, 9.39]], "Sn": [[7.84, 5.33, 5.91], [10.5, 5.35, 3.19], [9.08, 10.35, 4.74], [3.33, 10.6, 3.7], [8.36, 7.45, 8.93], [6.18, 4.46, 9.34], [0.3, 2.17, 4.12], [0.24, 0.36, 1.44], [4.92, 4.21, 6.12], [6.19, 0.76, 6.09], [1.2, 8.26, 3.63], [2.59, 2.01, 6.21], [2.65, 2.93, 1.94], [0.88, 7.7, 8.86], [5.01, 9.1, 8.89]], "Zn": [[2.16, 0.11, 9.19], [8.32, 10.06, 0.37], [10.22, 7.2, 5.88], [10.28, 4.96, 7.95], [0.95, 4.99, 0.04], [9.87, 7.63, 0.83], [5.66, 7.47, 6.6], [2.8, 9.09, 6.45], [6.51, 7.1, 0.6], [7.79, 2.87, 3.78], [1.92, 5.22, 6.11], [7.44, 7.25, 3.64], [8.9, 4.41, 10.7], [9.06, 2.23, 6.89]]}}, "density": {"method": "The volume that VASP's r²SCAN+rVV10 gave after the learned potential's quench.", "known_error": "It was 4% from the measured density (root mean square) in 45 oxide glasses and dense films.", "g_per_cm3": 5.82}, "thermal_conductivity": {"method": "Calculated by the harmonic theory of Allen and Feldman, in r²SCAN+rVV10 without spin, by our plane-wave PAW DFT code. That relaxed the cell's atoms again at its volume, to 0.003 eV/Å, and found its force constants by perturbation theory, at 500 eV and Γ. They were interpolated to 4×4×4 wavevectors, with the long-ranged forces of the Born charges. A mode's diffusivity sums its couplings to the others by the heat flux, and we gave that sum's delta function a Gaussian's standard deviation of 1 meV, which is four spacings of the lower half of the modes. The modes have Bose–Einstein statistics, and the structure is frozen at every temperature. Anharmonicity, the long free paths of sound waves, any electrons' heat and a film's interfaces are left out.", "known_error": "It usually reads low, and it failed its check on films. For about 55 bulk oxide glasses at room temperature, it gave a median 0.8 of the measured value, and 0.65 to 1.1 for eight in ten. About a quarter of those were measured as diffusivities, which we multiplied by our own heat capacities. For 19 oxide and nitride films the median was 0.8 too, but that range was 0.5 to 1.6, and it predicted the changes between one laboratory's films no better than assuming none. In–Zn and In–Ga–Zn oxides read 0.45 to 0.75, and no oxide of Hf or Zr could be checked. Other temperatures are nearly unchecked, and the cold values can be much lower still, as Si₃N₄'s was at 100 K.", "at_300_k_w_per_m_k": 0.768, "along_x_y_and_z_at_300_k_w_per_m_k": [0.765, 0.75, 0.791], "by_temperature_w_per_m_k": {"100 K": 0.437, "150 K": 0.572, "200 K": 0.662, "250 K": 0.725, "300 K": 0.768, "400 K": 0.822, "500 K": 0.852, "600 K": 0.869}}, "dielectric_response": {"method": "Perturbation theory in r²SCAN+rVV10 by our DFT code, on a shifted 2×2×2 mesh, with the ions' part from the harmonic modes at Γ. One soft mode can dominate that part in a cell.", "known_error": "These weren't themselves checked against measurements. In 356 oxide cells both constants were a median 2% above those of a method in VASP, whose static constant erred by about 25% against measured oxides. That one was 1.6 to 1.8 times too high for five of nine films with much La or Zr, and only 0.4 to 0.6 of the four highest measured constants, those of Nb₂O₅, SrTa₂O₆, LaLuO₃ and a bismuth borate.", "electronic_dielectric_constant": 3.98, "static_dielectric_constant": 12.8, "mean_born_charges_e": {"Ga": 2.92, "O": -2.01, "Sn": 3.95, "Zn": 2.16}}, "run_times": ["r²SCAN+rVV10 relaxation, perturbation theory with a field and Allen–Feldman sums in our DFT code (98 atoms): 525 s on 16 vCPUs (AMD EPYC)."]}